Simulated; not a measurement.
{"formula": "LuBiO4", "space_group": "P2/c", "property": "refractive index and optical absorption", "method": {"name": "r²SCAN by independent particles, moved to HSE06's gap, without excitons, local fields, phonons or spin–orbit coupling", "program": "dft", "known_error": "In our tests on 54 crystals with direct gaps over 1.2 eV, it missed the refractive index measured below the gap by 3% on average, while Abbe numbers were about a quarter too high, and absorption near the edge was often only half the measured."}, "notes": ["r²SCAN puts lutetium's filled 4f level too high, so it may form the valence top here or mix into it, where a real crystal's doesn't.", "The onsets share the error of HSE06's gap. In our tests on 150 semiconductors to which it gave 1 to 4 eV, HSE06 missed the measured gap by 0.3 eV on average, and was up to about 1 eV too narrow in ionic ones.", "The remaining notes are on the crystal's structure and ground state.", "The ground state's two gaps alone don't show whether spin–orbit coupling has inverted the bands."], "caution": "Some of these results are doubtful; see the notes after them.", "structure": {"cell": {"a": 5.184, "b": 5.416, "c": 5.404, "beta": 92.51}, "sites": [["Lu", "2e", 0, 0.2408, 0.25], ["Bi", "2f", 0.5, 0.7309, 0.25], ["O", "4g", 0.2423, 0.0505, 0.5581], ["O", "4g", 0.2464, 0.4541, -0.0332]], "relaxed_in": "r²SCAN", "starting_structure": "a calculated one, made by putting other elements into a structure from the Materials Project or the Crystallography Open Database and relaxing it with the learned potential PET-OMat"}, "values": {"refractive_index_at_long_wavelengths": 2.35, "electronic_permittivity": 5.54, "refractive_index_at_589_nm": 2.68, "refractive_index_at_589_nm_by_polarisation": {"along b": 2.6, "at 17° from c": 2.61, "at 15° from a": 2.83}, "birefringence_at_long_wavelengths": 0.166, "birefringence_at_589_nm": 0.229, "abbe_number": null, "onset_of_direct_absorption_at_1_per_μm_eV": 2.09, "onset_above_band_gap_eV": 0.08, "onset_of_direct_absorption_at_10_per_μm_eV": 2.68, "direct_absorption_at_589_nm_per_μm": 1.2, "efficiency_of_an_ideal_solar_cell_0.5_μm_thick_by_direct_absorption_percent": 19.6}, "ground_state": {"method": "r²SCAN", "program": "dft", "energy_above_hull_meV_per_atom": 0, "magnetic_order": "none"}, "notes_on_the_results": {"notes": ["Every transition is moved up by 1.05 eV, which makes the least direct gap 2.06 eV, as in HSE06. The band gap in HSE06 is 2.01 eV, and without phonons nothing is absorbed between the two.", "The transition across r²SCAN's least direct gap, at Γ, is weak: its Kane energy 2|p|²/m is 0.70 eV, as a mean over polarisations. The first transition at that point whose mean Kane energy is 1 eV or more lies 0.30 eV higher.", "Some polarisation reaches 1 per μm at 2.06 eV, and at 2.32 eV all of them do, a spread of 0.25 eV. The first polarisation lies at 41° from c and the last at 43° from a, 90° apart.", "Up to 9 eV, the mean ε₂, smoothed, has a peak of 6.7 at 4.2 eV.", "Light of 589 nm lies above the direct gap, so the index there is the real part of a complex one, which we haven't tested and which can change fast with the wavelength. The mean index rises by 0.1617 from 656 to 486 nm, for an Abbe number of 10.4, which doesn't count, since the crystal absorbs at or near those wavelengths.", "Sunlight (AM1.5G) offers 14.3 mA/cm² above the band gap of 2.01 eV, of which a film 500 nm thick on a mirror, with no reflection at its front, absorbs 12.4 by direct transitions. With only the radiative loss of a perfect absorber with that gap, a film's efficiency would be 19.6%. That is as uncertain as the absorption near the edge.", "The shift exceeds the gap that it corrects, so the strength of the absorption near the edge is uncertain. If p, d or f levels of Bi form a band edge, spin–orbit coupling mixes them, which can brighten a weak or forbidden transition, though not one that parity forbids, and can shrink the spread between polarisations.", "The remaining notes are on the crystal's structure and ground state.", "At its size, the gap in r²SCAN is typically 20 to 40% too narrow, by our tests, and can be under half the real one."]}, "run_times": {"this_property": ["HSE06 single point with band energies (12 atoms, 112 k-points, bands at 1 k-point): 73 s on 16 vCPUs (AMD EPYC).", "r²SCAN single point with independent-particle optics, 2 runs (12 atoms, 224 k-points): 31 s (1 k-point for the optics, 26 empty bands) and 6.0 min (45 empty bands) on 4 vCPUs (AMD EPYC).", "Together these used 45 vCPU-minutes."]}}